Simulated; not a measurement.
{"formula": "Ti", "space_group": "P6_3/mmc", "property": "dilute substitutional solute", "of": {"solute": "Ca"}, "method": {"name": "r²SCAN supercell, relaxed in a fixed cell and corrected for its strain", "program": "dft", "known_error": "In pure non-magnetic metals, plain r²SCAN missed 22 measured heats of solution by 0.13 eV on average and up to 0.5, 32 changes of volume by 0.6 Å³ and up to 3.8, with transition metals' the worst, and 18 bindings with a vacancy by 0.07 eV and up to 0.2, and all three heats at saturation were 0.3 to 0.7 eV too high."}, "notes": ["Those differ slightly, which adds to the error of any difference between the runs, and can by itself fail a check.", "One atom of Ca took the place of one of Ti in a supercell of 48 atoms that repeats every 9.3 Å, and the atoms were relaxed in the fixed cell.", "No site between the atoms was calculated. Each relaxation kept its starting symmetry, so a lower form with less would have been missed. Zero-point motion and the entropy of vibrations are left out.", "The remaining notes are on the crystal's structure and ground state.", "A real form can lie above another if it is made at high pressure or temperature. DFT can also misrank two forms, as r²SCAN puts rutile above anatase, and hcp Co above bcc."], "caution": "Some of these results are doubtful; see the notes after them.", "values": {"replaces": "Ti", "heat_of_solution_from_its_element_eV": 2.14, "heat_of_solution_at_saturation_eV": 2.14, "change_of_volume_Å3_per_solute_atom": 10.9, "strongest_binding_with_a_neighbouring_vacancy_eV": 0.68}, "structure": {"cell": {"a": 2.936, "c": 4.638}, "sites": [["Ti", "2c", "1/3", "2/3", 0.25]], "relaxed_in": "r²SCAN", "starting_structure": "a measured one from the Crystallography Open Database"}, "ground_state": {"method": "r²SCAN", "program": "dft", "energy_above_hull_meV_per_atom": 22, "magnetic_order": "none"}, "notes_on_the_results": {"notes": ["Its heat of solution is 2.14 eV, counted from fcc Ca (space group Fm-3m). None of the compounds of Ca that were calculated would form first, so the heat at saturation is the same. The higher that is, the less dissolves.", "Relaxing moves the nearest atoms: 12 Ti by 0.09 Å outwards on average. By the cell's stress and the host's bulk modulus, each atom of Ca would swell the crystal by 10.9 Å³, or 63% of a mean atom's volume. For the fixed cell's strain, 0.03 eV has been taken off its energy there. For so large a misfit, larger cells changed the heats by up to 0.2 eV in our tests. No moment was put on the solute.", "Its binding energy with a vacancy of Ti at 2.87 Å is 0.68 eV, so they attract. There the Ca moves 0.86 Å towards the empty site, which is 30% of the way. With other neighbours it is 0.64 eV for Ti at 2.94 Å. Each is counted from the solute and the vacancy in cells of their own, with every cell corrected for its strain.", "With the vacancy, the cell has a net moment of 0.9 μB, which the real crystal may lack, and the binding energy is that of this magnetic state.", "The remaining notes are on the crystal's structure and ground state.", "The crystal lies 22 meV per atom above another structure of this formula, one from the Materials Project in space group P6/mmm."]}, "run_times": {"this_property": ["Choice of a supercell: 3 s on 16 vCPUs (AMD EPYC).", "r²SCAN single point, 3 runs (2 atoms, 6,048 k-points): 6 to 9 s each on 4 vCPUs (AMD EPYC), summing to 24 s.", "r²SCAN single point, 5 runs: from 74 s (48 atoms, 3×3×3 k-mesh, spin-polarised) to 7.5 min (47 atoms, 252 k-points, spin-polarised) on 16 vCPUs, summing to 19 min.", "r²SCAN single point, 2 runs (47 atoms, 252 k-points, spin-polarised): 8.2 to 8.4 min each on 32 vCPUs (AMD EPYC).", "r²SCAN relaxation in a fixed cell, 11 runs (3×3×3 k-mesh): from 42 s (48 atoms, 5 steps) to 7.3 min (47 atoms, spin-polarised, 10 steps) on 16 vCPUs (AMD EPYC), summing to 24 min.", "r²SCAN single point (47 atoms, 3×3×3 k-mesh, spin-polarised): 15 min on 32 vCPUs (AMD EPYC).", "Together these used 29 vCPU-hours.", "Its runs, timed or not, include those on the perfect crystal, but not any shared ones behind its elements' energies and its competing phases."]}}